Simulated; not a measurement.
{"formula": "La6MgSi2", "space_group": "Immm", "property": "orbital make-up of the electronic states", "method": {"name": "r²SCAN, with Löwdin's projections of the states", "program": "our DFT code", "known_error": "In our tests on 61 crystals, our DFT code and VASP agreed within 0.05 eV on a centre and 1 point on a share nine times in ten, but another choice of orbitals often changes a share by 10 to 60% of itself, and typically moves a centre by 0.1 eV, or by 0.3 for an early metal's d and 0.7 for a metal's p."}, "notes": ["Our DFT code projects the states on free atoms' orbitals, made orthogonal by Löwdin's method, and our own script averages over energy, so counts and shares are approximate.", "A shell's centre is the mean energy of the middle 80% of its filled states, over all its element's atoms, and its marks are the means around their 10% and 90% points. Its count includes its share of the bonds, so a formally empty shell has one too.", "Energies are from the Fermi level, and states are counted down to −12 eV, or −17 for La 5d and Si 3p. A shell may have gaps between its marks, so its centre is a mean and needn't be a level. Weight in a distant band can pull a mark far out, and the centre too.", "Densities of states are of both spins, and are converged to about 5%, except beside narrow peaks and in dips. Those at the Fermi level are averaged over about 0.1 eV, so beside a steep edge they take in its tail.", "The rest of the states lies in shells that aren't named, such as most elements' outer s, or in no orbital, as between the atoms. Most metals' empty p shells aren't projected on, so their neighbours' counts and shares take in part of that weight.", "The d shell of La is wide enough to take in part of the neighbours' states, so its weight in the filled states and at the Fermi level can be too high.", "The f shell of La is empty in the free atom, so its count is mixed in from other states, and its weight in the filled states and at the Fermi level depends much on the projection."], "caution": "The crystal's structure or ground state is in some doubt; see the notes after the results.", "structure": {"cell": {"a": 10.29, "b": 10.495, "c": 10.701}, "sites": [["La", "8l", 0, 0.2029, 0.2555], ["La", "8m", 0.3058, 0, 0.3313], ["La", "8n", 0.2758, 0.1736, 0], ["Mg", "2a", 0, 0, 0], ["Mg", "2c", 0.5, 0.5, 0], ["Si", "4g", 0, 0.3325, 0], ["Si", "4j", 0.5, 0, 0.1122]], "relaxed_in": "r²SCAN", "starting_structure": "a calculated one from the Alexandria database"}, "values": {"filled_shells": {"La 5d": {"electrons_per_atom": 2.2, "centre_eV": -1.2, "lower_mark_eV": -3.7, "upper_mark_eV": -0.2}, "La 4f": {"electrons_per_atom": 0.1, "centre_eV": -0.97, "lower_mark_eV": -3.0, "upper_mark_eV": -0.2}, "Si 3p": {"electrons_per_atom": 2.9, "centre_eV": -1.98, "lower_mark_eV": -3.4, "upper_mark_eV": -0.7}}, "states_at_the_fermi_level_per_eV_per_atom": 0.81, "mean_states_per_eV_per_atom_in_ranges_from_the_fermi_level": {"−1.5 to 0 eV": 0.98, "−0.3 to 0 eV": 1.01, "0 to 0.3 eV": 0.86, "0 to 1.5 eV": 1.26}, "shares_at_the_fermi_level_percent": {"La 5d": 76, "La 4f": 6, "Si 3p": 5, "the rest": 13}, "states_at_the_fermi_level_per_eV_per_atom_of_its_element": {"La 5d": 0.92, "La 4f": 0.077, "Si 3p": 0.19}}, "ground_state": {"method": "r²SCAN", "program": "our DFT code", "energy_above_hull_meV_per_atom": 27, "magnetic_order": "ferromagnetic"}, "notes_on_the_results": {"notes": ["Within 1.5 eV of the Fermi level the density of states, per eV and atom and averaged over about 0.1 eV, is highest (2.06) at the upper end of that range. Within 1.5 eV of the Fermi level it is lowest (0.78) at −1.20 eV.", "The remaining notes are on the crystal's structure and ground state.", "DFT often gives a metal weak moments that the real one lacks, so this one's may not be real."]}, "run_times": {"this_property": ["Our DFT code, r²SCAN single point with density of states, 4 runs (18 atoms, 9×9×9 k-mesh for the density of states, spin-polarised): from 4.6 min (5×5×5 k-mesh) to 8.2 min (8×8×8 k-mesh) on 16 vCPUs (AMD EPYC), summing to 25 min."]}}